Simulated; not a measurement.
{"formula": "Mg3WIr4", "space_group": "P4/mmm", "property": "electric field gradients and quadrupole couplings", "method": {"name": "r²SCAN", "program": "dft", "known_error": "These runs use's own PAW data, which differ from the ground state's."}, "notes": ["The gradients are for atoms at rest. Vzz is the tensor's principal value of largest size. A coupling is the size of eQVzz/h, for the isotope's tabulated quadrupole moment Q (Stone, IAEA, INDC(NDS)-0833, 2021). A site's number counts its element's sites in the structure's order.", "Spin–orbit coupling is left out, which can move the gradients at and beside W and Ir. In our tests it moved some heavy elements' by next to nothing, and Bi's in Bi₂Se₃ by over half.", "We haven't compared a gradient at W with measurement, so the known error doesn't cover it."], "caution": "Some of these results are doubtful; see the notes after them.", "values": {"sites": {"Mg1": {"Vzz_1e21_V_per_m2": 0.04}, "Mg2": {"Vzz_1e21_V_per_m2": 0.01}, "Mg3": {"Vzz_1e21_V_per_m2": 0.01}, "W": {"Vzz_1e21_V_per_m2": -2.07, "asymmetry": 0.0}, "Ir": {"Vzz_1e21_V_per_m2": 2.38, "asymmetry": 0.28, "Vzz_axis": "at right angles to c", "isotope": "191Ir", "quadrupole_coupling_size_MHz": 47.0, "highest_NQR_line_MHz": 23.8}}}, "structure": {"cell": {"a": 4.362, "c": 6.208}, "sites": [["Mg", "1a", 0, 0, 0], ["Mg", "1b", 0, 0, 0.5], ["Mg", "1c", 0.5, 0.5, 0], ["W", "1d", 0.5, 0.5, 0.5], ["Ir", "4i", 0, 0.5, 0.2579]], "relaxed_in": "r²SCAN", "starting_structure": "a guess, made by putting other elements into another crystal's structure, and relaxing or resizing it with learned potentials"}, "ground_state": {"method": "r²SCAN", "program": "dft", "energy_above_hull_meV_per_atom": 0, "magnetic_order": "none"}, "notes_on_the_results": {"notes": ["By Löwdin's projections in the DFT code, Ir's d orbitals hold 8.31 electrons, and dxy + dx²−y² − (dxz + dyz)/2 − dz² is +0.23, with z along the axis of Vzz. These counts move charge from anions to cations, so they compare only between sites with like neighbours, and to about 0.03 electron. A positive imbalance makes Vzz more positive, but uneven p orbitals, which aren't counted, often outweigh it.", "The gradient at Ir is less sure than the known error says.", "At Mg1, Mg2, Mg3 and W, a coarser mesh of k-points may change the gradient by up to a quarter, or by 0.04 × 10²¹ V/m² where it is small.", "At Mg1 the asymmetry comes out as 0.00, and 25Mg's coupling and highest NQR line as 0.183 and 0.055 MHz. Only Vzz is given as a value, and it shows only that the gradient is near zero, since in a metal so small a one may be mostly the k-mesh's noise.", "At Mg2 the asymmetry comes out as 0.00, and 25Mg's coupling and highest NQR line as 0.028 and 0.008 MHz. Only Vzz is given as a value, and it shows only that the gradient is near zero, since in a metal so small a one may be mostly the k-mesh's noise.", "At Mg3 the asymmetry comes out as 0.00, and 25Mg's coupling and highest NQR line as 0.027 and 0.008 MHz. Only Vzz is given as a value, and it shows only that the gradient is near zero, since in a metal so small a one may be mostly the k-mesh's noise."]}, "run_times": {"this_property": ["r²SCAN single point with electric field gradients (8 atoms, 3,380 k-points): 78 s on 4 vCPUs (Intel Xeon).", "r²SCAN single point with electric field gradients on a coarser k-mesh as a check (8 atoms, 1,620 k-points): 66 s on 4 vCPUs (Intel Xeon).", "r²SCAN single point (8 atoms, 720 k-points): 21 s on 4 vCPUs (AMD EPYC).", "Together these used 11 vCPU-minutes."]}}